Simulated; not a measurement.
{"formula": "C12H12F3NO3S", "space_group": "P1", "property": "orbital make-up of the electronic states", "method": {"name": "r²SCAN+rVV10, with Löwdin's projections of the states", "program": "our DFT code", "known_error": "In our tests on 61 crystals, our DFT code and VASP agreed within 0.05 eV on a centre and 1 point on a share nine times in ten, but another choice of orbitals often changes a share by 10 to 60% of itself, and typically moves a centre by 0.1 eV, or by 0.3 for an early metal's d and 0.7 for a metal's p."}, "notes": ["Our DFT code projects the states on free atoms' orbitals, made orthogonal by Löwdin's method, and our own script averages over energy, so counts and shares are approximate.", "A shell's centre is the mean energy of the middle 80% of its filled states, over all its element's atoms, and its marks are the means around their 10% and 90% points. Its count includes its share of the bonds, so a formally empty shell has one too.", "Energies are from the valence-band top, and states are counted down to −12 eV. A shell may have gaps between its marks, so its centre is a mean and needn't be a level. Weight in a distant band can pull a mark far out, and the centre too.", "The shares of the highest filled and the lowest empty state are means over any states that are degenerate with them. Those within 0.3 eV can differ, since a flatter band nearby can outweigh that state.", "The rest of the states lies in shells that aren't named, such as most elements' outer s, or in no orbital, as between the atoms.", "The remaining notes are on the crystal's structure and ground state.", "In a crystal of molecules, the gap in r²SCAN+rVV10 was typically 35 to 45% narrower than by G₀W₀ in our tests."], "caution": "Some of these results are doubtful; see the notes after them.", "values": {"filled_shells": {"C 2p": {"electrons_per_atom": 2.7, "centre_eV": -4.52, "lower_mark_eV": -9.0, "upper_mark_eV": -0.9}, "H 1s": {"electrons_per_atom": 0.7, "centre_eV": -4.85, "lower_mark_eV": -9.2, "upper_mark_eV": -2.2}, "O 2p": {"electrons_per_atom": 4.7, "centre_eV": -3.05, "lower_mark_eV": -6.4, "upper_mark_eV": -0.7}, "N 2p": {"electrons_per_atom": 3.5, "centre_eV": -4.56, "lower_mark_eV": -10.3, "upper_mark_eV": -0.5}, "S 3p": {"electrons_per_atom": 1.5, "centre_eV": -6.9, "lower_mark_eV": -10.0, "upper_mark_eV": -3.9}, "F 2p": {"electrons_per_atom": 5.1, "centre_eV": -5.74, "lower_mark_eV": -9.3, "upper_mark_eV": -3.9}}, "shares_within_0.3_eV_of_the_valence_band_top_percent": {"C 2p": 45, "O 2p": 37, "N 2p": 12, "H 1s": 4, "the rest": 2}, "shares_within_0.3_eV_of_the_conduction_band_bottom_percent": {"C 2p": 73, "O 2p": 7, "S 3p": 6, "H 1s": 5, "N 2p": 1, "the rest": 9}, "shares_of_the_highest_filled_state_percent": {"C 2p": 76, "N 2p": 12, "O 2p": 6, "H 1s": 6, "the rest": 1}, "shares_of_the_lowest_empty_state_percent": {"C 2p": 72, "S 3p": 7, "O 2p": 6, "H 1s": 4, "N 2p": 2, "the rest": 9}}, "structure": {"cell": {"a": 4.902, "b": 6.372, "c": 10.794, "alpha": 83.55, "beta": 74.28, "gamma": 67.28}, "sites": [["C", "1a", 0, 0, 0], ["C", "1a", 0.0169, 0.1669, 0.0674], ["C", "1a", 0.0834, 0.349, 0.7202], ["C", "1a", 0.1921, 0.3816, 0.4787], ["C", "1a", 0.1466, 0.7701, 0.0236], ["C", "1a", 0.1835, 0.1008, 0.1596], ["C", "1a", 0.3301, 0.311, 0.5927], ["C", "1a", 0.3136, 0.9474, 0.6797], ["C", "1a", 0.3108, 0.7075, 0.117], ["C", "1a", 0.3345, 0.8706, 0.1854], ["C", "1a", 0.5177, 0.0555, 0.5887], ["C", "1a", 0.52, 0.803, 0.2833], ["H", "1a", 0.1601, 0.3964, 0.795], ["H", "1a", 0.1367, 0.6433, 0.9682], ["H", "1a", 0.2018, 0.2293, 0.2112], ["H", "1a", 0.4631, 0.4154, 0.5894], ["H", "1a", 0.3722, 0.8202, 0.3809], ["H", "1a", 0.4253, 0.5284, 0.1356], ["H", "1a", 0.5958, -0.0184, 0.4934], ["H", "1a", 0.7189, 0.0141, 0.6257], ["H", "1a", 0.679, 0.6267, 0.2718], ["H", "1a", 0.6502, 0.9118, 0.2753], ["H", "1a", 0.8632, 0.4782, 0.7143], ["H", "1a", 0.9053, 0.3452, 0.0459], ["O", "1a", 0.3578, 0.7467, 0.6927], ["O", "1a", 0.5755, 0.3062, 0.9051], ["O", "1a", 0.731, 0.8995, 0.8503], ["N", "1a", 0.0613, 0.123, 0.7477], ["S", "1a", 0.8056, 0.0825, 0.8781], ["F", "1a", 0.4104, 0.3428, 0.3668], ["F", "1a", 1.0158, 0.2653, 0.4719], ["F", "1a", 1.015, 0.6037, 0.4796]], "relaxed_in": "r²SCAN+rVV10", "starting_structure": "a measured one from the Crystallography Open Database"}, "ground_state": {"method": "r²SCAN+rVV10", "program": "our DFT code", "energy_above_hull_meV_per_atom": 260, "magnetic_order": "none"}, "notes_on_the_results": {"notes": ["What a shell has below the lowest energy that is counted, as in the 2s bands of N, O and F, is left out, so its count can be short. That limit may run through a band here, so the marks and centres of N 2p may depend on it.", "The remaining notes are on the crystal's structure and ground state.", "The crystal's relaxation moved far from the starting structure.", "Its volume ends 10% smaller than in the measured structure from which it began. The calculation leaves out thermal and zero-point expansion."]}, "run_times": {"this_property": ["Our DFT code, r²SCAN+rVV10 single point with density of states (32 atoms, 90 k-points, 780-point k-mesh for the density of states): 4.2 min on 16 vCPUs (Intel Xeon)."]}}